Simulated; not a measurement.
{"formula": "C7H11N3O4", "space_group": "P2_1", "property": "spin–orbit splittings at the band edges", "method": {"name": "r²SCAN with spin–orbit coupling", "program": "dft", "known_error": "In our tests on 11 semiconductors with no atom heavier than tellurium, r²SCAN's split-off energies were typically 5% under the measured ones (in Carrier and Wei, arXiv:cond-mat/0403409), while its gaps are usually too narrow, and its spin splittings have had only one test against measurement (Sakano et al., arXiv:1205.3005)."}, "notes": ["The bands, and so the gap, were made self-consistent with spin–orbit coupling, with no atom moved.", "Coordinates of k are in the reciprocal axes of the conventional cell.", "The remaining notes are on the crystal's structure and ground state.", "In a crystal of molecules, the gap in r²SCAN+rVV10 was typically 35 to 45% narrower than by G₀W₀ in our tests."], "structure": {"cell": {"a": 4.472, "b": 9.732, "c": 10.308, "beta": 91.51}, "sites": [["C", "2a", 0.0619, 0, 0.2742], ["C", "2a", 0.0184, 0.6398, 0.7806], ["C", "2a", 0.1249, 0.6633, 0.0958], ["C", "2a", 0.2138, 0.6288, 0.902], ["C", "2a", 0.2474, 0.7574, 0.9879], ["C", "2a", 0.354, 0.6163, 0.1958], ["C", "2a", 0.4206, 0.172, 0.6015], ["H", "2a", 0.074, 0.2022, 0.8575], ["H", "2a", 0.1777, 0.9406, 0.2012], ["H", "2a", 0.184, 0.1971, 0.1957], ["H", "2a", 0.0861, 0.8373, 0.9614], ["H", "2a", 0.2095, 0.0092, 0.3597], ["H", "2a", 0.1393, 0.4443, 0.6988], ["H", "2a", 0.1939, 0.1673, 0.6373], ["H", "2a", 0.4476, 0.3924, 0.045], ["H", "2a", 0.4269, 0.5782, 0.8824], ["H", "2a", 0.4423, 0.2547, 0.5317], ["H", "2a", 0.4805, 0.074, 0.5586], ["O", "2a", 0.0569, 0.5569, 1.0036], ["O", "2a", 0.3694, 0.7043, 0.2944], ["O", "2a", 0.4681, 0.3123, 0.9888], ["O", "2a", 0.4949, 0.013, 0.8122], ["N", "2a", 0.0393, 0.4173, 0.4046], ["N", "2a", 0.0637, 0.8221, 0.6421], ["N", "2a", 0.193, 0.7209, 0.6855]], "relaxed_in": "r²SCAN+rVV10", "starting_structure": "a measured one from the Crystallography Open Database"}, "values": {"r²SCAN_gap_without_the_coupling_eV": 4.28, "r²SCAN_gap_with_the_coupling_eV": 4.28, "valence_top_at": "near k = (0.5, 0, −0.17)", "conduction_bottom_at": "Γ", "valence_spin_splitting_meV": 0, "valence_spin_splitting_coefficient_α_eV_Å": "under 0.05", "conduction_spin_splitting_meV": 0, "conduction_spin_splitting_coefficient_α_eV_Å": "under 0.05"}, "ground_state": {"method": "r²SCAN+rVV10", "program": "dft", "energy_above_hull_meV_per_atom": 355, "magnetic_order": "none"}, "notes_on_the_results": {"notes": ["Without the coupling, neither edge is a threefold level that lies clear of the other bands, so no split-off energy is given.", "Spins at the valence edge: the band's two branches lie within 1 meV of each other. Near the zone-boundary point k = (0.5, 0, 0) they have no splitting that is linear in k, or one with a coefficient under 0.05 eV Å.", "Spins at the conduction edge: the band's two branches lie within 1 meV of each other. Near Γ they have no splitting that is linear in k, or one with a coefficient under 0.05 eV Å.", "The remaining notes are on the crystal's structure and ground state.", "Its volume ends 8% smaller than in the measured structure from which it began. The calculation leaves out thermal and zero-point expansion."]}, "run_times": {"this_property": ["r²SCAN single point (50 atoms, 20 k-points): 24 s on 4 vCPUs (AMD EPYC).", "r²SCAN single point (50 atoms, 84 k-points): 18 s on 16 vCPUs (AMD EPYC).", "r²SCAN single point with band energies, 2 runs (50 atoms, 20 k-points): 14 s (bands at 26 k-points) and 16 s (bands at 62 k-points) on 16 vCPUs (AMD EPYC).", "r²SCAN+SOC single point with band energies (50 atoms, 20 k-points, with a search for the band edges over many further k-points): 93 s on 16 vCPUs (AMD EPYC).", "Together these used 39 vCPU-minutes."]}}